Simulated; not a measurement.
{"material": "amorphous SiO₂/largely crystalline HfO₂ with an oxide layer of 75% W and 25% Sr", "family": "dipole layers between amorphous silica and largely crystalline hafnia", "design": {"dopant": "W", "codopant": "Sr", "share": 25}, "added_cations_1e14_per_cm2": {"Sr": 1.81, "W": 5.44}, "method": "Learned potentials made this structure. NEP89 quenched the two films, and PET-MAD relaxed them, and then, with every mass set to 25 u, melted the middle of the stack at 5000 K, held it at 3200 K for 4.5 ps, cooled it to 1400 K in 9 ps and then to 100 K, and relaxed it. r²SCAN at 500 eV (PAW, Γ point, dipole correction) then relaxed it for up to 12 steps, towards 0.12 eV/Å. Atoms tagged 0 stayed where the potentials put them, and those tagged 2 moved as one body. The undoped stacks' and crystalline oxides' values were calculated beforehand in the DFT code, with the same PAW files. A threshold shift is the vacuum step of a blank, which is the same stack with a layer of HfO₂, less this stack's.", "check_against_measurements": "This method missed its check: for six elements, differences between mean shifts were 0.32 V off, where 0.25 was allowed and predicting no change gives 0.44. That supports a large change's direction, and not its size. The other quantities are unchecked. Measured with Sr alone, in other stacks: the most negative of five caps of unknown dose (Kirsch et al., Applied Physics Letters, 2008), whose shifts were 0.25 to 0.6 V in size (Sivasubramani et al., VLSI Symposium 2007). No measured shift was compared for W.", "limits": "There is no silicon channel, gate metal or fixed charge, and the layer was put at the interface by hand. The potentials have no explicit long-range electrostatics. PET-MAD's energies favour large dipoles more than r²SCAN's do, so it probably exaggerates differences between layers. The slab's free faces can set its gap. The melt's height is fixed by an assumed volume for each oxide, which the added thickness mostly repeats.", "note": "This is one small glass. Its step scatters from glass to glass by 0.6 to 1.2 V, depending on the layer, so only the mean of many is a prediction. A state's shares are as the DFT code divides it among the atoms, and another division would give other shares.", "zero_of_the_shifts": "The blank only adds HfO₂ to HfO₂, which should shift nothing, yet its vacuum step lies 0.26 ± 0.05 V from that of the stack with no layer, for an unknown cause. So the zero of these shifts is unsure by about that much, and those from the blank were mostly more negative than the measured ones.", "threshold_shift_of_all_cells_V": {"mean": -0.501, "standard_error": 0.077, "cells": 128, "mean_from_the_stack_with_no_layer": -0.236}, "r2SCAN": {"vacuum_step_hafnia_less_silica_eV": -2.66, "slab_gap_eV": 2.401, "highest_filled_state_shares": {"Si": 0.04, "O": 0.94, "Hf": 0.0, "W": 0.0, "Sr": 0.01}, "lowest_empty_state_shares": {"Si": 0.0, "O": 0.39, "Hf": 0.03, "W": 0.57, "Sr": 0.0}, "threshold_shift_V": 0.743, "largest_force_left_eV_per_angstrom": 0.106, "dopants": {"Sr": {"effective_coordination_number": 4.9, "oxygen_bond_angstrom": 2.572, "share_of_its_oxygens_on_Si": 0.45, "share_of_its_oxygens_on_Hf": 0.36}, "W": {"effective_coordination_number": 4.69, "oxygen_bond_angstrom": 1.839, "share_of_its_oxygens_on_Si": 0.04, "share_of_its_oxygens_on_Hf": 0.62}}, "Si_O_Si_bridges": 46, "oxygens_on_one_Si": 5, "O_O_bonds": 0}, "structure_from_the_learned_potentials": {"cell_angstrom": [10.5, 10.5, 30.0], "elements": "Si Si O O Si O Si O O O O O Si O O O Si O O O O Si O O Si O O O O O Si O O O O O O Si O O Si O O O Si O O O O O O Si O Si O O O Si O Si Si O Si Si Si Si Si O Si O Si O O O O Hf O Hf O O Hf O O Hf Hf Hf O Hf Hf O Hf O O O O O O O O Hf Hf O O O Hf Hf O Hf O O O O O Hf O O Hf Hf O O O Hf O O O O O Hf O O O Hf Hf O O O O Hf Hf Hf O O O O O W Sr O O O O O O O W O O O O O O W W O O O W Sr W O O O", "tags": "1110110010101001010011110011100110001110111001110010000001111010000001102221222211111211211112222121222122122211211222111121112111222122112121211111111111111111111111111111", "positions_angstrom": [[0.668, 6.731, 12.628], [0.414, 4.064, 11.455], [9.702, 7.974, 9.612], [8.092, 8.083, 7.604], [0.136, 2.638, 8.975], [10.312, 0.661, 13.433], [3.524, 4.917, 7.629], [3.116, 3.634, 6.685], [1.512, 9.456, 9.592], [4.098, 6.416, 5.137], [4.212, 3.084, 11.22], [0.769, 2.7, 5.708], [0.339, 8.742, 10.454], [2.774, 8.664, 6.107], [2.64, 6.227, 7.27], [7.67, 1.455, 9.506], [5.498, 5.743, 5.769], [10.396, 1.461, 10.104], [1.29, 6.825, 5.181], [4.812, 10.078, 5.701], [3.793, 8.247, 9.99], [3.398, 4.437, 10.79], [10.347, 5.388, 12.217], [3.552, 0.434, 10.574], [6.309, 0.128, 5.895], [5.06, 5.32, 7.276], [5.58, 7.897, 11.812], [3.946, 5.862, 11.331], [3.319, 4.534, 9.18], [6.863, 2.955, 7.339], [2.055, 2.389, 6.664], [5.138, 1.951, 9.065], [1.092, 7.589, 11.336], [10.346, 6.828, 7.522], [1.585, 2.335, 8.222], [8.13, 5.674, 8.617], [1.752, 7.525, 20.771], [7.315, 0.616, 10.843], [5.917, 1.215, 11.481], [6.619, 6.899, 5.713], [10.053, 1.116, 11.792], [9.561, 5.502, 19.389], [7.838, 6.926, 10.999], [3.594, 10.123, 8.136], [2.75, 7.057, 5.876], [0.09, 4.012, 9.869], [5.768, 6.429, 9.62], [7.202, 9.549, 10.532], [6.418, 1.572, 5.136], [9.166, 7.465, 5.281], [8.373, 1.163, 11.927], [3.431, 10.082, 6.53], [10.021, 4.987, 5.771], [7.791, 7.989, 5.996], [2.642, 0.963, 6.166], [6.151, 4.342, 5.162], [6.517, 0.387, 7.48], [4.737, 7.12, 10.665], [7.829, 8.853, 12.9], [3.114, 9.671, 9.6], [4.623, 1.66, 10.568], [9.66, 3.036, 7.691], [7.202, 5.712, 10.042], [9.029, 7.041, 8.443], [10.364, 6.546, 5.911], [6.956, 3.012, 5.705], [6.589, 1.735, 8.366], [8.534, 3.008, 5.309], [9.867, 3.431, 6.116], [0.314, 3.583, 17.861], [7.148, 8.276, 11.587], [7.341, 9.453, 5.443], [6.001, 7.412, 24.858], [8.393, 9.161, 22.85], [3.193, 0.411, 24.805], [2.949, 5.798, 20.704], [5.672, 2.162, 23.047], [9.81, 0.408, 23.336], [6.0, 0.412, 24.858], [3.144, 9.163, 22.848], [9.459, 9.353, 13.876], [3.582, 5.588, 16.39], [9.251, 1.646, 19.044], [2.922, 2.137, 20.762], [8.085, 2.164, 20.702], [7.145, 9.161, 24.435], [5.922, 0.549, 17.322], [5.492, 3.976, 19.506], [4.559, 7.412, 23.331], [1.836, 4.056, 20.877], [3.062, 9.107, 20.742], [6.852, 2.437, 18.949], [7.013, 7.409, 20.941], [5.672, 5.661, 23.046], [3.143, 2.163, 22.849], [0.751, 0.408, 24.861], [3.143, 5.665, 22.849], [4.51, 7.655, 14.446], [8.441, 3.913, 24.81], [5.694, 7.408, 19.34], [1.896, 5.659, 24.436], [6.0, 3.913, 24.86], [0.421, 9.16, 23.048], [4.182, 0.395, 21.202], [7.146, 5.661, 24.436], [1.896, 2.159, 24.436], [8.22, 8.801, 15.492], [7.145, 2.161, 24.436], [0.751, 3.91, 24.864], [3.192, 3.912, 24.804], [4.324, 7.431, 21.192], [4.179, 4.864, 14.16], [8.393, 2.163, 22.852], [0.152, 7.331, 19.372], [1.685, 0.102, 20.5], [3.193, 7.412, 24.807], [9.809, 7.409, 23.336], [4.56, 3.913, 23.332], [4.239, 2.13, 19.298], [0.24, 9.718, 15.594], [6.954, 0.493, 20.837], [8.062, 5.634, 20.767], [0.421, 5.66, 23.049], [2.044, 6.328, 13.426], [6.286, 7.424, 17.324], [0.78, 0.354, 17.788], [0.42, 2.16, 23.051], [5.557, 0.336, 19.25], [4.265, 3.907, 21.188], [9.525, 0.486, 21.236], [0.753, 7.409, 24.861], [1.898, 9.158, 24.435], [9.809, 3.909, 23.337], [9.329, 7.382, 17.692], [8.442, 7.412, 24.811], [8.442, 0.41, 24.809], [6.877, 9.167, 19.195], [8.145, 9.199, 20.749], [4.56, 0.413, 23.333], [6.722, 2.224, 16.816], [5.671, 9.162, 23.045], [6.979, 3.88, 21.042], [8.393, 5.664, 22.851], [1.468, 5.66, 19.128], [4.292, 5.736, 19.25], [7.92, 7.381, 16.547], [0.181, 1.89, 15.7], [1.047, 2.223, 19.815], [9.516, 7.4, 21.128], [4.333, 9.141, 19.187], [2.094, 7.634, 15.737], [5.622, 2.822, 15.067], [6.785, 5.594, 19.199], [9.792, 9.306, 19.438], [3.311, 6.508, 14.761], [10.2, 9.856, 11.472], [10.353, 7.654, 13.638], [7.108, 4.37, 10.864], [9.612, 3.734, 21.034], [5.26, 3.786, 17.359], [2.015, 4.183, 11.552], [1.629, 9.182, 16.625], [4.242, 3.855, 15.775], [2.968, 10.203, 16.367], [10.356, 2.768, 12.245], [8.349, 2.137, 15.85], [0.413, 4.122, 19.51], [7.147, 3.238, 12.903], [0.123, 0.53, 19.435], [7.972, 5.934, 15.608], [2.819, 2.879, 15.837], [1.572, 8.437, 18.308]]}, "structure_after_r2SCAN": {"cell_angstrom": [10.5, 10.5, 30.0], "elements": "Si Si O O Si O Si O O O O O Si O O O Si O O O O Si O O Si O O O O O Si O O O O O O Si O O Si O O O Si O O O O O O Si O Si O O O Si O Si Si O Si Si Si Si Si O Si O Si O O O O Hf O Hf O O Hf O O Hf Hf Hf O Hf Hf O Hf O O O O O O O O Hf Hf O O O Hf Hf O Hf O O O O O Hf O O Hf Hf O O O Hf O O O O O Hf O O O Hf Hf O O O O Hf Hf Hf O O O O O W Sr O O O O O O O W O O O O O O W W O O O W Sr W O O O", "tags": "1110110010101001010011110011100110001110111001110010000001111010000001102221222211111211211112222121222122122211211222111121112111222122112121211111111111111111111111111111", "positions_angstrom": [[0.749, 6.795, 12.591], [0.38, 4.154, 11.394], [9.711, 7.959, 9.619], [8.092, 8.083, 7.604], [0.159, 2.696, 8.944], [10.532, 0.808, 13.254], [3.524, 4.917, 7.629], [3.116, 3.634, 6.685], [1.507, 9.494, 9.555], [4.098, 6.416, 5.137], [4.183, 3.066, 11.213], [0.769, 2.7, 5.708], [0.358, 8.748, 10.414], [2.774, 8.664, 6.107], [2.64, 6.227, 7.27], [7.677, 1.446, 9.511], [5.498, 5.743, 5.769], [10.436, 1.524, 10.088], [1.29, 6.825, 5.181], [4.812, 10.078, 5.701], [3.778, 8.248, 9.993], [3.379, 4.419, 10.783], [10.375, 5.493, 12.162], [3.549, 0.428, 10.579], [6.309, 0.128, 5.895], [5.06, 5.32, 7.276], [5.595, 7.882, 11.792], [3.922, 5.857, 11.312], [3.293, 4.526, 9.176], [6.863, 2.955, 7.339], [2.055, 2.389, 6.664], [5.146, 1.949, 9.074], [1.172, 7.636, 11.293], [10.346, 6.828, 7.522], [1.585, 2.335, 8.222], [8.13, 5.674, 8.617], [1.975, 7.576, 20.511], [7.305, 0.592, 10.834], [5.922, 1.191, 11.474], [6.619, 6.899, 5.713], [10.064, 1.219, 11.7], [9.795, 5.55, 19.098], [7.834, 6.893, 10.979], [3.594, 10.123, 8.136], [2.75, 7.057, 5.876], [0.116, 4.09, 9.801], [5.753, 6.425, 9.604], [7.207, 9.525, 10.529], [6.418, 1.572, 5.136], [9.166, 7.465, 5.281], [8.399, 1.081, 11.929], [3.431, 10.082, 6.53], [10.021, 4.987, 5.771], [7.791, 7.989, 5.996], [2.642, 0.963, 6.166], [6.151, 4.342, 5.162], [6.517, 0.387, 7.48], [4.73, 7.117, 10.652], [7.92, 8.785, 12.872], [3.116, 9.676, 9.594], [4.626, 1.652, 10.574], [9.66, 3.036, 7.691], [7.186, 5.7, 10.011], [9.029, 7.041, 8.443], [10.364, 6.546, 5.911], [6.956, 3.012, 5.705], [6.589, 1.735, 8.366], [8.534, 3.008, 5.309], [9.867, 3.431, 6.116], [0.553, 3.676, 17.575], [7.169, 8.246, 11.576], [7.341, 9.453, 5.443], [6.218, 7.46, 24.568], [8.61, 9.209, 22.561], [3.41, 0.46, 24.516], [3.175, 5.859, 20.419], [5.889, 2.21, 22.757], [10.027, 0.456, 23.046], [6.217, 0.461, 24.568], [3.361, 9.211, 22.559], [9.606, 9.479, 13.641], [3.705, 5.503, 16.226], [9.476, 1.714, 18.759], [3.152, 2.184, 20.468], [8.294, 2.217, 20.42], [7.362, 9.209, 24.146], [6.18, 0.565, 17.056], [5.716, 4.025, 19.21], [4.776, 7.46, 23.042], [2.062, 4.118, 20.599], [3.279, 9.157, 20.443], [7.061, 2.46, 18.688], [7.239, 7.457, 20.652], [5.889, 5.709, 22.756], [3.36, 2.211, 22.559], [0.968, 0.457, 24.572], [3.36, 5.713, 22.559], [4.706, 7.535, 14.32], [8.658, 3.961, 24.52], [5.925, 7.457, 19.051], [2.114, 5.707, 24.146], [6.217, 3.961, 24.57], [0.638, 9.209, 22.758], [4.412, 0.444, 20.91], [7.363, 5.709, 24.147], [2.113, 2.208, 24.146], [8.451, 9.12, 15.392], [7.362, 2.209, 24.147], [0.968, 3.958, 24.574], [3.409, 3.96, 24.515], [4.545, 7.488, 20.909], [4.243, 4.787, 13.965], [8.61, 2.211, 22.562], [0.385, 7.396, 19.082], [1.919, 0.182, 20.229], [3.41, 7.46, 24.518], [10.026, 7.458, 23.047], [4.777, 3.961, 23.042], [4.443, 2.175, 18.998], [0.547, 9.828, 15.301], [7.187, 0.536, 20.571], [8.288, 5.68, 20.472], [0.638, 5.708, 22.76], [2.107, 6.299, 13.364], [6.515, 7.495, 17.056], [1.015, 0.416, 17.528], [0.637, 2.208, 22.762], [5.798, 0.379, 18.968], [4.491, 3.947, 20.894], [9.761, 0.553, 20.949], [0.97, 7.458, 24.571], [2.114, 9.207, 24.146], [10.026, 3.958, 23.047], [9.557, 7.457, 17.425], [8.659, 7.46, 24.521], [8.659, 0.458, 24.519], [7.13, 9.219, 18.91], [8.376, 9.24, 20.461], [4.777, 0.461, 23.044], [6.938, 2.258, 16.537], [5.888, 9.211, 22.756], [7.2, 3.931, 20.763], [8.61, 5.712, 22.562], [1.705, 5.723, 18.839], [4.524, 5.79, 18.976], [8.151, 7.59, 16.276], [0.413, 2.001, 15.44], [1.269, 2.295, 19.526], [9.736, 7.451, 20.836], [4.573, 9.181, 18.908], [2.309, 7.684, 15.578], [5.765, 2.755, 14.835], [7.02, 5.636, 18.913], [10.036, 9.37, 19.169], [3.436, 6.475, 14.643], [10.197, 9.85, 11.437], [10.481, 7.751, 13.607], [7.108, 4.345, 10.81], [9.832, 3.785, 20.742], [5.516, 3.829, 17.075], [1.982, 4.135, 11.546], [1.874, 9.29, 16.395], [4.392, 3.792, 15.529], [3.251, 10.256, 16.146], [10.121, 2.932, 12.145], [8.542, 2.309, 15.527], [0.651, 4.186, 19.229], [7.471, 3.308, 12.844], [0.343, 0.601, 19.176], [8.232, 6.266, 15.186], [2.988, 2.795, 15.67], [1.815, 8.526, 18.087]]}, "run_times": ["melt and quench of 2 cells with the learned potential PET-MAD, 64 runs (172 atoms): 2,326 to 5,954 s each on 4 vCPUs (AMD EPYC, Intel Xeon).", "r²SCAN relaxation, 128 runs (172 atoms): 147 to 1,812 s each on 16 vCPUs (AMD EPYC, Intel Xeon).", "HSE06 single point, 4 runs (172 atoms): 486 to 867 s each on 16 vCPUs (AMD EPYC, Intel Xeon)."]}